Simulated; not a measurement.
{"material": "amorphous SiO₂/largely crystalline HfO₂ with an oxide layer of 50% Lu and 50% Mg", "family": "dipole layers between amorphous silica and largely crystalline hafnia", "design": {"dopant": "Mg", "codopant": "Lu", "share": 50}, "added_cations_1e14_per_cm2": {"Lu": 3.63, "Mg": 3.63}, "method": "Learned potentials made this structure. NEP89 quenched the two films, and PET-MAD relaxed them, and then, with every mass set to 25 u, melted the middle of the stack at 5000 K, held it at 3200 K for 4.5 ps, cooled it to 1400 K in 9 ps and then to 100 K, and relaxed it. r²SCAN at 500 eV (PAW, Γ point, dipole correction) then relaxed it for up to 12 steps, towards 0.12 eV/Å. Atoms tagged 0 stayed where the potentials put them, and those tagged 2 moved as one body. The undoped stacks' and crystalline oxides' values were calculated beforehand in the DFT code, with the same PAW files. A threshold shift is the vacuum step of a blank, which is the same stack with a layer of HfO₂, less this stack's.", "check_against_measurements": "This method missed its check: for six elements, differences between mean shifts were 0.32 V off, where 0.25 was allowed and predicting no change gives 0.44. That supports a large change's direction, and not its size. The other quantities are unchecked. No measured shift was compared for Lu.", "limits": "There is no silicon channel, gate metal or fixed charge, and the layer was put at the interface by hand. The potentials have no explicit long-range electrostatics. PET-MAD's energies favour large dipoles more than r²SCAN's do, so it probably exaggerates differences between layers. The slab's free faces can set its gap. The melt's height is fixed by an assumed volume for each oxide, which the added thickness mostly repeats.", "note": "This is one small glass. Its step scatters from glass to glass by 0.6 to 1.2 V, depending on the layer, so only the mean of many is a prediction. A state's shares are as the DFT code divides it among the atoms, and another division would give other shares.", "zero_of_the_shifts": "The blank only adds HfO₂ to HfO₂, which should shift nothing, yet its vacuum step lies 0.26 ± 0.05 V from that of the stack with no layer, for an unknown cause. So the zero of these shifts is unsure by about that much, and those from the blank were mostly more negative than the measured ones.", "threshold_shift_of_all_cells_V": {"mean": -0.289, "standard_error": 0.077, "cells": 128, "mean_from_the_stack_with_no_layer": -0.025}, "r2SCAN": {"vacuum_step_hafnia_less_silica_eV": -0.89, "slab_gap_eV": 4.235, "highest_filled_state_shares": {"O": 0.95, "Si": 0.0, "Hf": 0.05, "Mg": 0.0, "Lu": 0.0}, "lowest_empty_state_shares": {"O": 0.51, "Si": 0.01, "Hf": 0.44, "Mg": 0.02, "Lu": 0.02}, "threshold_shift_V": -0.212, "largest_force_left_eV_per_angstrom": 0.112, "dopants": {"Lu": {"effective_coordination_number": 5.33, "oxygen_bond_angstrom": 2.223, "share_of_its_oxygens_on_Si": 0.32, "share_of_its_oxygens_on_Hf": 0.84}, "Mg": {"effective_coordination_number": 4.0, "oxygen_bond_angstrom": 2.032, "share_of_its_oxygens_on_Si": 0.5, "share_of_its_oxygens_on_Hf": 0.86}}, "Si_O_Si_bridges": 40, "oxygens_on_one_Si": 16, "O_O_bonds": 0}, "structure_from_the_learned_potentials": {"cell_angstrom": [10.5, 10.5, 29.0], "elements": "O Si O Si O O Si Si O Si O Si O O O O Si O O O O Si Si O O O Si O O O O O Si O O O O Si O O O O Si O O Si Si Si O O O Si O O Si O O O O O O Si Si O O O O O Si Si Si Si O O O O O Hf O Hf O Hf O O O O Hf O O O Hf O O O Hf Hf O O O O O Hf O O O Hf O O O O O Hf Hf Hf Hf Hf Hf O O Hf O O O O Hf Hf O Hf O O Hf O Hf O O O O Hf Hf Hf O O O O Mg O O Lu O O O Lu O O O Mg O Lu O Mg Mg Lu", "tags": "110001111000001110101000011001101010100010010100000011001001111111111100121211121111221212211211111221221222122112122122212212122222111122121211111111111111111111", "positions_angstrom": [[2.374, 7.126, 15.239], [7.45, 2.756, 11.226], [5.775, 4.204, 5.746], [0.482, 7.724, 6.389], [7.397, 4.171, 7.755], [2.948, 3.581, 10.097], [7.171, 10.209, 11.819], [4.162, 9.53, 12.701], [8.932, 3.456, 11.137], [7.151, 4.893, 6.309], [1.87, 5.605, 8.624], [2.647, 4.184, 8.635], [4.549, 8.046, 6.647], [10.038, 4.964, 7.62], [6.835, 2.473, 9.789], [6.469, 3.631, 12.14], [6.446, 6.485, 9.991], [0.224, 9.252, 5.844], [7.597, 7.672, 9.901], [6.677, 8.81, 7.76], [7.392, 1.335, 12.061], [1.114, 0.074, 6.297], [10.056, 5.0, 5.989], [2.691, 8.866, 8.55], [0.391, 0.531, 7.665], [1.544, 1.261, 14.91], [3.112, 2.109, 10.776], [0.072, 7.45, 7.964], [1.223, 1.496, 5.516], [10.128, 5.742, 10.115], [0.351, 9.106, 14.432], [8.544, 4.627, 5.485], [2.703, 9.835, 9.89], [0.797, 4.043, 5.509], [0.102, 5.281, 17.605], [3.434, 2.932, 5.8], [6.961, 10.099, 10.216], [5.918, 7.465, 7.278], [4.088, 4.281, 7.899], [10.306, 6.548, 5.507], [3.894, 8.138, 13.422], [8.363, 1.619, 7.85], [0.286, 5.98, 8.645], [1.61, 1.877, 11.434], [2.669, 10.062, 6.35], [8.849, 5.081, 10.877], [9.507, 0.617, 8.473], [7.537, 9.067, 9.105], [5.611, 6.534, 8.57], [2.092, 7.518, 6.337], [8.942, 9.605, 8.577], [4.738, 3.371, 6.703], [9.046, 4.684, 15.394], [9.885, 1.184, 9.946], [7.131, 2.637, 8.24], [1.788, 3.089, 7.762], [7.475, 5.219, 10.059], [5.706, 2.26, 7.473], [6.842, 6.506, 6.341], [3.654, 0.201, 13.746], [3.157, 0.887, 9.634], [1.006, 7.945, 15.391], [3.146, 1.175, 14.989], [5.59, 6.508, 11.322], [4.281, 2.027, 11.845], [3.592, 9.37, 11.179], [5.767, 9.875, 12.608], [1.168, 9.862, 10.508], [0.481, 0.764, 11.067], [9.422, 5.705, 16.604], [1.808, 2.898, 6.125], [3.081, 8.616, 6.985], [7.149, 8.243, 18.963], [1.968, 8.978, 23.511], [9.037, 10.498, 19.9], [5.468, 8.976, 23.507], [3.892, 4.009, 18.13], [1.713, 9.139, 18.535], [8.628, 5.73, 12.369], [3.719, 2.579, 23.073], [8.933, 2.617, 19.102], [3.395, 2.846, 19.591], [0.633, 4.051, 13.393], [3.574, 0.738, 16.478], [3.721, 4.048, 21.683], [7.22, 4.047, 21.692], [7.322, 6.336, 19.253], [1.977, 6.535, 23.456], [3.958, 2.59, 14.763], [0.218, 4.051, 21.695], [7.218, 2.574, 23.078], [10.485, 0.284, 17.788], [4.952, 1.587, 19.069], [8.968, 6.534, 23.463], [4.949, 10.396, 17.592], [0.02, 1.481, 19.425], [6.579, 1.06, 14.7], [8.73, 9.507, 16.219], [2.051, 4.961, 19.913], [1.972, 3.727, 23.503], [7.222, 1.322, 21.492], [5.581, 2.255, 13.503], [3.726, 6.576, 21.497], [0.21, 1.325, 21.497], [3.764, 9.183, 18.471], [5.471, 5.166, 21.98], [0.216, 9.297, 21.698], [7.221, 6.575, 21.501], [9.44, 1.707, 15.073], [3.717, 9.296, 21.691], [8.966, 3.726, 23.511], [4.644, 7.365, 15.344], [0.396, 6.176, 19.342], [3.72, 7.828, 23.084], [10.11, 5.562, 13.741], [0.218, 7.83, 23.091], [8.968, 5.167, 21.987], [1.668, 0.0, 19.924], [5.469, 1.283, 23.443], [7.218, 7.827, 23.087], [3.717, 1.322, 21.492], [6.373, 3.8, 14.604], [7.22, 9.294, 21.693], [5.47, 6.532, 23.457], [10.413, 0.17, 15.778], [0.217, 2.579, 23.081], [6.703, 3.141, 17.252], [5.469, 10.41, 21.974], [0.22, 6.577, 21.506], [8.966, 8.978, 23.515], [1.967, 10.414, 21.98], [5.466, 3.724, 23.504], [8.642, 9.364, 18.308], [0.761, 7.004, 12.962], [6.471, 7.334, 14.48], [9.005, 5.506, 19.907], [1.966, 1.287, 23.448], [8.966, 10.414, 21.981], [7.049, 2.096, 18.859], [1.971, 5.167, 21.981], [2.075, 7.286, 19.008], [8.964, 1.284, 23.454], [7.025, 0.338, 17.988], [4.779, 6.232, 16.982], [0.321, 2.162, 13.599], [1.688, 2.418, 18.936], [5.419, 9.155, 16.071], [6.245, 5.63, 13.154], [5.641, 5.382, 19.815], [1.306, 9.017, 16.578], [8.104, 6.19, 17.376], [4.944, 4.155, 16.213], [10.192, 8.083, 18.756], [8.22, 9.303, 12.633], [10.231, 6.85, 15.585], [10.24, 8.934, 12.632], [10.337, 0.476, 12.485], [7.145, 9.458, 14.771], [4.349, 5.611, 14.227], [2.689, 6.554, 13.357], [7.886, 2.857, 15.562], [3.794, 6.053, 18.936]]}, "structure_after_r2SCAN": {"cell_angstrom": [10.5, 10.5, 29.0], "elements": "O Si O Si O O Si Si O Si O Si O O O O Si O O O O Si Si O O O Si O O O O O Si O O O O Si O O O O Si O O Si Si Si O O O Si O O Si O O O O O O Si Si O O O O O Si Si Si Si O O O O O Hf O Hf O Hf O O O O Hf O O O Hf O O O Hf Hf O O O O O Hf O O O Hf O O O O O Hf Hf Hf Hf Hf Hf O O Hf O O O O Hf Hf O Hf O O Hf O Hf O O O O Hf Hf Hf O O O O Mg O O Lu O O O Lu O O O Mg O Lu O Mg Mg Lu", "tags": "110001111000001110101000011001101010100010010100000011001001111111111100121211121111221212211211111221221222122112122122212212122222111122121211111111111111111111", "positions_angstrom": [[2.221, 7.163, 15.214], [7.387, 2.772, 11.24], [5.775, 4.204, 5.746], [0.482, 7.724, 6.389], [7.397, 4.171, 7.755], [2.925, 3.589, 10.099], [7.07, 10.23, 11.813], [4.053, 9.566, 12.684], [8.877, 3.458, 11.166], [7.151, 4.893, 6.309], [1.87, 5.605, 8.624], [2.647, 4.184, 8.635], [4.549, 8.046, 6.647], [10.038, 4.964, 7.62], [6.818, 2.484, 9.784], [6.402, 3.655, 12.14], [6.442, 6.489, 9.99], [0.224, 9.252, 5.844], [7.601, 7.671, 9.895], [6.677, 8.81, 7.76], [7.308, 1.346, 12.061], [1.114, 0.074, 6.297], [10.056, 5.0, 5.989], [2.691, 8.866, 8.55], [0.391, 0.531, 7.665], [1.371, 1.25, 14.883], [3.068, 2.099, 10.739], [0.072, 7.45, 7.964], [1.223, 1.496, 5.516], [10.11, 5.727, 10.111], [0.154, 9.105, 14.421], [8.544, 4.627, 5.485], [2.666, 9.863, 9.854], [0.797, 4.043, 5.509], [-0.112, 5.255, 17.586], [3.434, 2.932, 5.8], [6.928, 10.096, 10.205], [5.918, 7.465, 7.278], [4.088, 4.281, 7.899], [10.306, 6.548, 5.507], [3.775, 8.172, 13.397], [8.363, 1.619, 7.85], [0.286, 5.98, 8.645], [1.58, 1.856, 11.403], [2.669, 10.062, 6.35], [8.816, 5.08, 10.875], [9.507, 0.617, 8.473], [7.537, 9.067, 9.105], [5.611, 6.534, 8.57], [2.092, 7.518, 6.337], [8.942, 9.605, 8.577], [4.738, 3.371, 6.703], [8.876, 4.681, 15.348], [9.861, 1.215, 9.931], [7.131, 2.637, 8.24], [1.788, 3.089, 7.762], [7.462, 5.22, 10.031], [5.706, 2.26, 7.473], [6.842, 6.506, 6.341], [3.513, 0.232, 13.711], [3.122, 0.909, 9.571], [0.83, 7.952, 15.368], [2.976, 1.206, 14.939], [5.578, 6.52, 11.314], [4.244, 1.991, 11.793], [3.529, 9.412, 11.154], [5.657, 9.912, 12.593], [1.122, 9.88, 10.425], [0.445, 0.753, 11.041], [9.228, 5.699, 16.571], [1.808, 2.898, 6.125], [3.081, 8.616, 6.985], [6.941, 8.212, 18.935], [1.704, 8.97, 23.483], [8.799, 10.479, 19.871], [5.204, 8.968, 23.478], [3.636, 3.992, 18.08], [1.468, 9.125, 18.522], [8.561, 5.746, 12.353], [3.455, 2.571, 23.045], [8.683, 2.595, 19.084], [3.14, 2.864, 19.572], [0.514, 4.032, 13.378], [3.416, 0.794, 16.433], [3.457, 4.04, 21.654], [6.956, 4.039, 21.663], [7.075, 6.306, 19.209], [1.713, 6.527, 23.427], [3.772, 2.625, 14.688], [-0.046, 4.043, 21.666], [6.954, 2.566, 23.049], [10.281, 0.272, 17.766], [4.712, 1.584, 19.06], [8.704, 6.526, 23.434], [4.721, 10.417, 17.585], [-0.224, 1.468, 19.402], [6.41, 1.093, 14.693], [8.533, 9.519, 16.202], [1.8, 4.937, 19.879], [1.708, 3.719, 23.474], [6.958, 1.314, 21.463], [5.45, 2.282, 13.483], [3.462, 6.569, 21.468], [-0.053, 1.317, 21.468], [3.517, 9.195, 18.414], [5.207, 5.158, 21.951], [-0.048, 9.289, 21.669], [6.957, 6.567, 21.472], [9.253, 1.696, 15.04], [3.453, 9.288, 21.662], [8.702, 3.718, 23.482], [4.478, 7.401, 15.343], [0.147, 6.176, 19.319], [3.456, 7.82, 23.055], [10.007, 5.542, 13.739], [-0.046, 7.822, 23.062], [8.704, 5.159, 21.958], [1.412, -0.017, 19.906], [5.206, 1.275, 23.415], [6.954, 7.819, 23.059], [3.453, 1.314, 21.463], [6.198, 3.83, 14.603], [6.956, 9.286, 21.664], [5.206, 6.524, 23.428], [10.227, 0.165, 15.763], [-0.047, 2.571, 23.053], [6.458, 3.123, 17.237], [5.205, 10.402, 21.946], [-0.044, 6.569, 21.477], [8.702, 8.97, 23.487], [1.703, 10.406, 21.951], [5.202, 3.717, 23.475], [8.412, 9.354, 18.282], [0.635, 7.003, 12.959], [6.319, 7.363, 14.498], [8.75, 5.501, 19.878], [1.702, 1.279, 23.419], [8.703, 10.406, 21.952], [6.798, 2.084, 18.851], [1.707, 5.159, 21.952], [1.836, 7.284, 19.023], [8.7, 1.276, 23.426], [6.791, 0.325, 17.984], [4.553, 6.24, 16.962], [0.134, 2.15, 13.594], [1.454, 2.394, 18.918], [5.224, 9.191, 16.048], [6.142, 5.657, 13.189], [5.391, 5.347, 19.785], [1.123, 9.021, 16.556], [7.898, 6.172, 17.33], [4.719, 4.16, 16.186], [9.964, 8.066, 18.71], [8.09, 9.317, 12.652], [10.077, 6.837, 15.577], [10.072, 8.912, 12.628], [10.27, 0.443, 12.438], [6.963, 9.481, 14.763], [4.211, 5.651, 14.198], [2.568, 6.581, 13.33], [7.695, 2.848, 15.559], [3.543, 6.036, 18.912]]}, "run_times": ["melt and quench of 2 cells with the learned potential PET-MAD, 64 runs (162 atoms): 2,270 to 4,951 s each on 4 vCPUs (AMD EPYC, Intel Xeon).", "r²SCAN relaxation, 128 runs (162 atoms): 87 to 965 s each on 16 vCPUs (AMD EPYC, Intel Xeon).", "HSE06 single point, 4 runs (162 atoms): 624 to 1,263 s each on 16 vCPUs (AMD EPYC, Intel Xeon)."]}